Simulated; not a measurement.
{"material": "monolayer WSi₂N₄ on Au(110)", "family": "contacts to monolayer semiconductors", "design": {"channel": "WSi2N4", "contact": "Au", "face": "(110)"}, "system": "monolayer WSi₂N₄ on Au(110)", "channel": "WSi₂N₄", "contact": "Au", "contact_structure": "fcc", "contact_face": "(110)", "method": "One unstrained sheet on a slab of the contact, relaxed in r²SCAN+rVV10 by our DFT code, with 0.1 eV of Gaussian smearing, from a structure that the learned potential PET-MAD had chosen and relaxed. The free sheet's HSE06 band edges, with spin–orbit shifts from r²SCAN in VASP, are placed by the electrostatic potential at the sheet's innermost atoms. The values are the cells' weighted mean.", "check_against_measurements": {"summary": "Against published spectra of 18 monolayers on clean conductors (such as those of Bruix et al.), hole barriers were 0.20 eV off (root mean square, and 0.64 at worst), and the change from one channel to another 0.13 eV off, while three monolayer transistors' electron barriers (Xing et al. and Liu et al.) were 0.16 to 0.63 eV under the calculated ones. The change from one contact to another is much less sure: in those spectra it was 0.23 eV off, no better than predicting no change (0.20), and in devices, mostly of thicker flakes that were calculated as one sheet, it was 0.34 eV off against 0.42, a gain that rests on one laboratory's series, with only 5 of 14 large calculated changes measured at half their size or more. One more measured contact gave no result, as its relaxation didn't settle. A later comparison, with one spectrum each of MoSSe, WSSe, PtTe₂, phosphorene, arsenene and PbI₂ (such as that of Sakano et al.), was worse: their hole barriers were 0.38 eV off (0.73 for phosphorene), and a change of channel 0.41 eV, against 0.73 for predicting none. Beyond those, only the dichalcogenides of Mo and W, PtSe₂, InSe and GaSe were compared. The other properties, the metallic compounds and most of the other contacts weren't.", "properties": {"electron barrier": {"bar": "missed, with an error of 0.23 eV in a change of contact in spectra, against 0.20 for predicting no change, though it met the bar in devices and, over all the spectra, for a change of channel", "least_change_taken_as_resolved": "0.45 eV"}, "hole barrier": {"bar": "missed, with an error of 0.23 eV in a change of contact in spectra, against 0.20 for predicting no change, though it met the bar in devices and, over all the spectra, for a change of channel", "least_change_taken_as_resolved": "0.45 eV"}}, "failed": {"a barrier's change between two contacts, against spectra": "an error in a change of 0.23 eV, against a bar of 0.40 and 0.20 for predicting no change, though it beat that against devices"}}, "limits": "This is an ideal, clean and static contact to an undoped sheet, unlike a metal that is evaporated straight onto one. The free sheet's edges are moved rigidly, which leaves out the contact's screening of the gap and the mixing of their states. Barriers read from transistors can be far lower. Only pure Fe, Co and Ni have spin, and no charge density wave is looked for, though a contact's free top layer can relax into one. The sheet can shift one thin slab's work function by up to about 0.3 eV.", "definitions": "The electron barrier is the sheet's conduction edge less the Fermi level, and the hole barrier the Fermi level less its valence edge. The spacing is between the two facing planes of atoms. The work of separation parts the two without letting either relax.", "free_sheet": {"structure": "MoSi₂N₄ type (α₁)", "lattice_A": [2.892, 2.892], "ionisation_energy_eV": 5.548, "electron_affinity_eV": 2.854}, "values": {"electron_barrier_eV": 1.304, "hole_barrier_eV": 1.39, "work_function_of_slab_underside_eV": 5.033, "vacuum_level_change_on_adding_sheet_eV": -0.866, "rigid_work_of_separation_J_per_m2": 0.473, "spacing_between_outer_planes_A": 2.915}, "cells": [{"contact_thickness": "6 planes", "contact_strains": [0.0181, -0.0025], "area_A2": 72.42, "weight": 0.5, "values": {"electron_barrier_eV": 1.288, "hole_barrier_eV": 1.406, "work_function_of_slab_underside_eV": 4.984, "vacuum_level_change_on_adding_sheet_eV": -0.838, "rigid_work_of_separation_J_per_m2": 0.466, "spacing_between_outer_planes_A": 2.923}, "largest_force_eV_per_A": 0.002, "structure_from_learned_potential": {"cell_A": [[0.0, 5.009, 0.0], [-14.459, 0.0, 0.0], [0.0, 0.0, 30.99]], "symbols": ["W", "N", "Si", "N", "N", "Si", "N", "W", "N", "Si", "N", "N", "Si", "N", "W", "N", "Si", "N", "N", "Si", "N", "W", "N", "Si", "N", "N", "Si", "N", "W", "N", "Si", "N", "N", "Si", "N", "W", "N", "Si", "N", "N", "Si", "N", "W", "N", "Si", "N", "N", "Si", "N", "W", "N", "Si", "N", "N", "Si", "N", "W", "N", "Si", "N", "N", "Si", "N", "W", "N", "Si", "N", "N", "Si", "N", "Au", "Au", "Au", "Au", "Au", "Au", "Au", "Au", "Au", "Au", "Au", "Au", "Au", "Au", "Au", "Au", "Au", "Au", "Au", "Au", "Au", "Au", "Au", "Au", "Au", "Au", "Au", "Au", "Au", "Au", "Au", "Au", "Au", "Au", "Au", "Au"], "positions_A": [[-17.681, 1.495, 20.481], [-17.681, 3.164, 21.751], [-17.682, 3.162, 23.478], [-16.236, 2.328, 23.986], [-17.684, 3.162, 19.21], [-17.68, 3.165, 17.484], [-16.234, 2.331, 16.984], [-19.127, 3.999, 20.483], [-19.127, 5.669, 21.753], [-19.127, 5.667, 23.479], [-17.681, 4.832, 23.986], [-19.129, 5.668, 19.212], [-19.126, 5.665, 17.487], [-17.68, 4.834, 16.988], [-14.79, 1.496, 20.481], [-14.791, 3.165, 21.752], [-14.79, 3.163, 23.478], [-13.344, 2.329, 23.988], [-14.789, 3.167, 19.21], [-14.786, 3.164, 17.485], [-13.339, 2.332, 16.99], [-16.236, 3.999, 20.481], [-16.236, 5.669, 21.751], [-16.236, 5.667, 23.478], [-14.79, 4.833, 23.987], [-16.234, 5.669, 19.21], [-16.235, 5.67, 17.485], [-14.785, 4.837, 16.98], [-11.898, 1.496, 20.486], [-11.9, 3.165, 21.755], [-11.899, 3.163, 23.481], [-10.452, 2.329, 23.99], [-11.897, 3.166, 19.216], [-11.895, 3.166, 17.491], [-10.45, 2.328, 16.997], [-13.344, 4.001, 20.483], [-13.346, 5.67, 21.753], [-13.345, 5.667, 23.48], [-11.898, 4.834, 23.989], [-13.345, 5.67, 19.212], [-13.336, 5.672, 17.486], [-11.894, 4.835, 16.995], [-9.005, 1.496, 20.487], [-9.006, 3.165, 21.756], [-9.006, 3.163, 23.482], [-7.559, 2.329, 23.989], [-9.006, 3.164, 19.217], [-9.003, 3.163, 17.491], [-7.56, 2.328, 16.997], [-10.452, 4.0, 20.487], [-10.453, 5.67, 21.756], [-10.452, 5.668, 23.482], [-9.006, 4.834, 23.99], [-10.451, 5.67, 19.219], [-10.451, 5.667, 17.495], [-9.007, 4.833, 16.998], [-6.114, 1.494, 20.485], [-6.114, 3.164, 21.754], [-6.114, 3.163, 23.48], [-4.667, 2.328, 23.987], [-6.112, 3.164, 19.215], [-6.118, 3.161, 17.49], [-4.67, 2.326, 16.984], [-7.56, 3.999, 20.486], [-7.56, 5.669, 21.756], [-7.56, 5.668, 23.482], [-6.113, 4.833, 23.988], [-7.56, 5.668, 19.217], [-7.561, 5.669, 17.492], [-6.116, 4.831, 16.992], [-2.41, 3.342, 14.094], [-0.011, -0.01, 14.115], [-4.812, 1.687, 14.099], [-9.631, 3.349, 14.088], [-7.219, 0.026, 14.095], [-12.057, 1.662, 14.099], [-2.408, 0.836, 12.826], [-14.46, 2.497, 12.828], [-4.815, 4.19, 12.829], [-9.641, 0.84, 12.837], [-7.225, 2.521, 12.826], [-12.058, 4.17, 12.836], [-2.41, 3.339, 11.248], [-14.459, 0.0, 11.248], [-4.82, 1.67, 11.248], [-9.64, 3.339, 11.248], [-7.23, 0.0, 11.248], [-12.049, 1.67, 11.248], [-2.41, 0.835, 9.848], [-14.459, 2.504, 9.848], [-4.82, 4.174, 9.848], [-9.64, 0.835, 9.848], [-7.23, 2.504, 9.848], [-12.049, 4.174, 9.848], [-2.41, 3.339, 8.25], [-14.459, 0.0, 8.25], [-4.82, 1.67, 8.25], [-9.64, 3.339, 8.25], [-7.23, 0.0, 8.25], [-12.049, 1.67, 8.25], [-2.41, 0.835, 7.0], [-14.459, 2.504, 7.0], [-4.82, 4.174, 7.0], [-9.64, 0.835, 7.0], [-7.23, 2.504, 7.0], [-12.049, 4.174, 7.0]]}, "structure_after_dft": {"cell_A": [[0.0, 5.009, 0.0], [-14.459, 0.0, 0.0], [0.0, 0.0, 30.99]], "symbols": ["W", "N", "Si", "N", "N", "Si", "N", "W", "N", "Si", "N", "N", "Si", "N", "W", "N", "Si", "N", "N", "Si", "N", "W", "N", "Si", "N", "N", "Si", "N", "W", "N", "Si", "N", "N", "Si", "N", "W", "N", "Si", "N", "N", "Si", "N", "W", "N", "Si", "N", "N", "Si", "N", "W", "N", "Si", "N", "N", "Si", "N", "W", "N", "Si", "N", "N", "Si", "N", "W", "N", "Si", "N", "N", "Si", "N", "Au", "Au", "Au", "Au", "Au", "Au", "Au", "Au", "Au", "Au", "Au", "Au", "Au", "Au", "Au", "Au", "Au", "Au", "Au", "Au", "Au", "Au", "Au", "Au", "Au", "Au", "Au", "Au", "Au", "Au", "Au", "Au", "Au", "Au", "Au", "Au"], "positions_A": [[-17.691, 1.48, 20.463], [-17.69, 3.15, 21.714], [-17.69, 3.15, 23.449], [-16.245, 2.315, 23.942], [-17.692, 3.149, 19.211], [-17.691, 3.152, 17.476], [-16.244, 2.317, 16.99], [-19.136, 3.985, 20.465], [-19.135, 5.654, 21.716], [-19.136, 5.654, 23.45], [-17.69, 4.819, 23.942], [-19.138, 5.654, 19.214], [-19.138, 5.65, 17.48], [-17.691, 4.82, 16.991], [-14.799, 1.481, 20.464], [-14.8, 3.15, 21.715], [-14.799, 3.15, 23.449], [-13.354, 2.315, 23.944], [-14.798, 3.152, 19.212], [-14.796, 3.149, 17.479], [-13.35, 2.318, 16.995], [-16.245, 3.985, 20.463], [-16.245, 5.654, 21.714], [-16.245, 5.654, 23.448], [-14.8, 4.819, 23.943], [-16.243, 5.655, 19.211], [-16.247, 5.656, 17.477], [-14.796, 4.822, 16.988], [-11.907, 1.481, 20.468], [-11.908, 3.151, 21.718], [-11.908, 3.151, 23.452], [-10.462, 2.316, 23.947], [-11.906, 3.151, 19.218], [-11.906, 3.153, 17.484], [-10.46, 2.315, 17.004], [-13.353, 3.986, 20.466], [-13.354, 5.655, 21.716], [-13.354, 5.655, 23.451], [-11.908, 4.82, 23.946], [-13.353, 5.655, 19.214], [-13.347, 5.657, 17.48], [-11.904, 4.821, 16.998], [-9.015, 1.481, 20.47], [-9.015, 3.15, 21.72], [-9.015, 3.151, 23.454], [-7.569, 2.316, 23.947], [-9.015, 3.15, 19.22], [-9.013, 3.15, 17.485], [-7.57, 2.314, 16.999], [-10.461, 3.985, 20.469], [-10.462, 5.655, 21.72], [-10.461, 5.655, 23.454], [-9.015, 4.82, 23.947], [-10.461, 5.655, 19.22], [-10.461, 5.654, 17.486], [-9.017, 4.82, 17.004], [-6.123, 1.48, 20.467], [-6.122, 3.15, 21.718], [-6.123, 3.15, 23.452], [-4.676, 2.315, 23.944], [-6.123, 3.149, 19.217], [-6.128, 3.148, 17.484], [-4.681, 2.313, 16.992], [-7.569, 3.985, 20.469], [-7.568, 5.654, 21.719], [-7.569, 5.655, 23.453], [-6.122, 4.82, 23.945], [-7.569, 5.654, 19.218], [-7.572, 5.656, 17.483], [-6.126, 4.816, 16.998], [-2.411, 3.331, 14.073], [-0.005, -0.01, 14.082], [-4.815, 1.688, 14.078], [-9.637, 3.338, 14.066], [-7.223, 0.003, 14.072], [-12.06, 1.663, 14.067], [-2.41, 0.828, 12.842], [-14.464, 2.496, 12.84], [-4.815, 4.19, 12.843], [-9.64, 0.833, 12.848], [-7.226, 2.506, 12.842], [-12.054, 4.17, 12.844], [-2.41, 3.339, 11.255], [-14.459, 0.0, 11.255], [-4.82, 1.67, 11.255], [-9.64, 3.339, 11.255], [-7.23, 0.0, 11.255], [-12.049, 1.67, 11.255], [-2.41, 0.835, 9.928], [-14.459, 2.504, 9.928], [-4.82, 4.174, 9.928], [-9.64, 0.835, 9.928], [-7.23, 2.504, 9.928], [-12.049, 4.174, 9.928], [-2.41, 3.339, 8.338], [-14.459, 0.0, 8.338], [-4.82, 1.67, 8.338], [-9.64, 3.339, 8.338], [-7.23, 0.0, 8.338], [-12.049, 1.67, 8.338], [-2.41, 0.835, 7.106], [-14.459, 2.504, 7.106], [-4.82, 4.174, 7.106], [-9.64, 0.835, 7.106], [-7.23, 2.504, 7.106], [-12.049, 4.174, 7.106]]}}, {"contact_thickness": "7 planes", "contact_strains": [0.0181, -0.0025], "area_A2": 72.42, "weight": 0.5, "values": {"electron_barrier_eV": 1.321, "hole_barrier_eV": 1.373, "work_function_of_slab_underside_eV": 5.081, "vacuum_level_change_on_adding_sheet_eV": -0.893, "rigid_work_of_separation_J_per_m2": 0.48, "spacing_between_outer_planes_A": 2.907}, "largest_force_eV_per_A": 0.019, "structure_from_learned_potential": {"cell_A": [[0.0, 5.009, 0.0], [-14.459, 0.0, 0.0], [0.0, 0.0, 32.409]], "symbols": ["W", "N", "Si", "N", "N", "Si", "N", "W", "N", "Si", "N", "N", "Si", "N", "W", "N", "Si", "N", "N", "Si", "N", "W", "N", "Si", "N", "N", "Si", "N", "W", "N", "Si", "N", "N", "Si", "N", "W", "N", "Si", "N", "N", "Si", "N", "W", "N", "Si", "N", "N", "Si", "N", "W", "N", "Si", "N", "N", "Si", "N", "W", "N", "Si", "N", "N", "Si", "N", "W", "N", "Si", "N", "N", "Si", "N", "Au", "Au", "Au", "Au", "Au", "Au", "Au", "Au", "Au", "Au", "Au", "Au", "Au", "Au", "Au", "Au", "Au", "Au", "Au", "Au", "Au", "Au", "Au", "Au", "Au", "Au", "Au", "Au", "Au", "Au", "Au", "Au", "Au", "Au", "Au", "Au", "Au", "Au", "Au", "Au", "Au", "Au"], "positions_A": [[-17.684, 1.5, 21.899], [-17.684, 3.17, 23.169], [-17.684, 3.168, 24.896], [-16.238, 2.334, 25.404], [-17.687, 3.168, 20.627], [-17.683, 3.171, 18.902], [-16.236, 2.338, 18.4], [-19.129, 4.004, 21.901], [-19.129, 5.674, 23.17], [-19.13, 5.673, 24.897], [-17.683, 4.838, 25.404], [-19.131, 5.674, 20.629], [-19.129, 5.67, 18.906], [-17.682, 4.839, 18.405], [-14.792, 1.502, 21.899], [-14.794, 3.171, 23.169], [-14.793, 3.168, 24.896], [-13.347, 2.334, 25.406], [-14.792, 3.173, 20.626], [-14.788, 3.17, 18.902], [-13.34, 2.338, 18.407], [-16.238, 4.005, 21.898], [-16.239, 5.674, 23.168], [-16.238, 5.672, 24.895], [-14.792, 4.838, 25.405], [-16.235, 5.675, 20.626], [-16.238, 5.676, 18.902], [-14.787, 4.843, 18.394], [-11.901, 1.502, 21.904], [-11.902, 3.171, 23.173], [-11.901, 3.169, 24.9], [-10.455, 2.335, 25.408], [-11.899, 3.172, 20.634], [-11.897, 3.173, 18.911], [-10.452, 2.335, 18.414], [-13.346, 4.006, 21.901], [-13.348, 5.676, 23.171], [-13.347, 5.673, 24.898], [-11.901, 4.839, 25.407], [-13.348, 5.675, 20.629], [-13.338, 5.678, 18.905], [-11.896, 4.841, 18.413], [-9.007, 1.501, 21.906], [-9.008, 3.171, 23.175], [-9.009, 3.169, 24.901], [-7.562, 2.335, 25.408], [-9.009, 3.17, 20.636], [-9.005, 3.169, 18.911], [-7.563, 2.333, 18.415], [-10.454, 4.006, 21.906], [-10.456, 5.676, 23.175], [-10.455, 5.674, 24.901], [-9.008, 4.84, 25.409], [-10.453, 5.676, 20.637], [-10.453, 5.673, 18.914], [-9.009, 4.839, 18.415], [-6.116, 1.5, 21.903], [-6.116, 3.17, 23.172], [-6.116, 3.168, 24.899], [-4.67, 2.334, 25.406], [-6.114, 3.17, 20.633], [-6.121, 3.167, 18.909], [-4.673, 2.332, 18.4], [-7.562, 4.005, 21.904], [-7.562, 5.675, 23.174], [-7.562, 5.673, 24.9], [-6.116, 4.839, 25.407], [-7.563, 5.673, 20.635], [-7.564, 5.675, 18.911], [-6.119, 4.836, 18.409], [-2.408, 3.335, 15.545], [-0.013, -0.015, 15.566], [-4.811, 1.688, 15.55], [-9.631, 3.342, 15.539], [-7.216, 0.023, 15.546], [-12.056, 1.656, 15.548], [-2.409, 0.831, 14.278], [-14.46, 2.492, 14.279], [-4.814, 4.19, 14.281], [-9.64, 0.835, 14.291], [-7.225, 2.518, 14.279], [-12.059, 4.166, 14.29], [-2.41, 3.339, 12.723], [-14.459, 0.0, 12.723], [-4.82, 1.67, 12.723], [-9.64, 3.339, 12.723], [-7.23, 0.0, 12.723], [-12.049, 1.67, 12.723], [-2.41, 0.835, 11.256], [-14.459, 2.504, 11.256], [-4.82, 4.174, 11.256], [-9.64, 0.835, 11.256], [-7.23, 2.504, 11.256], [-12.049, 4.174, 11.256], [-2.41, 3.339, 9.838], [-14.459, 0.0, 9.838], [-4.82, 1.67, 9.838], [-9.64, 3.339, 9.838], [-7.23, 0.0, 9.838], [-12.049, 1.67, 9.838], [-2.41, 0.835, 8.232], [-14.459, 2.504, 8.232], [-4.82, 4.174, 8.232], [-9.64, 0.835, 8.232], [-7.23, 2.504, 8.232], [-12.049, 4.174, 8.232], [-2.41, 3.339, 7.0], [-14.459, 0.0, 7.0], [-4.82, 1.67, 7.0], [-9.64, 3.339, 7.0], [-7.23, 0.0, 7.0], [-12.049, 1.67, 7.0]]}, "structure_after_dft": {"cell_A": [[0.0, 5.009, 0.0], [-14.459, 0.0, 0.0], [0.0, 0.0, 32.409]], "symbols": ["W", "N", "Si", "N", "N", "Si", "N", "W", "N", "Si", "N", "N", "Si", "N", "W", "N", "Si", "N", "N", "Si", "N", "W", "N", "Si", "N", "N", "Si", "N", "W", "N", "Si", "N", "N", "Si", "N", "W", "N", "Si", "N", "N", "Si", "N", "W", "N", "Si", "N", "N", "Si", "N", "W", "N", "Si", "N", "N", "Si", "N", "W", "N", "Si", "N", "N", "Si", "N", "W", "N", "Si", "N", "N", "Si", "N", "Au", "Au", "Au", "Au", "Au", "Au", "Au", "Au", "Au", "Au", "Au", "Au", "Au", "Au", "Au", "Au", "Au", "Au", "Au", "Au", "Au", "Au", "Au", "Au", "Au", "Au", "Au", "Au", "Au", "Au", "Au", "Au", "Au", "Au", "Au", "Au", "Au", "Au", "Au", "Au", "Au", "Au"], "positions_A": [[-17.692, 1.485, 21.874], [-17.692, 3.154, 23.125], [-17.692, 3.155, 24.86], [-16.246, 2.32, 25.354], [-17.694, 3.154, 20.622], [-17.693, 3.156, 18.887], [-16.246, 2.321, 18.401], [-19.138, 3.989, 21.876], [-19.137, 5.659, 23.127], [-19.138, 5.659, 24.861], [-17.692, 4.824, 25.354], [-19.14, 5.659, 20.624], [-19.14, 5.654, 18.891], [-17.693, 4.824, 18.403], [-14.801, 1.486, 21.875], [-14.802, 3.156, 23.126], [-14.801, 3.155, 24.86], [-13.355, 2.321, 25.356], [-14.8, 3.157, 20.623], [-14.798, 3.153, 18.89], [-13.352, 2.322, 18.406], [-16.247, 3.99, 21.874], [-16.247, 5.659, 23.125], [-16.246, 5.659, 24.859], [-14.801, 4.825, 25.354], [-16.245, 5.66, 20.622], [-16.249, 5.66, 18.888], [-14.798, 4.826, 18.399], [-11.909, 1.486, 21.879], [-11.91, 3.156, 23.13], [-11.909, 3.156, 24.864], [-10.463, 2.321, 25.359], [-11.908, 3.156, 20.629], [-11.908, 3.158, 18.895], [-10.462, 2.319, 18.416], [-13.355, 3.991, 21.877], [-13.356, 5.66, 23.128], [-13.355, 5.66, 24.862], [-11.909, 4.826, 25.357], [-13.355, 5.66, 20.625], [-13.349, 5.662, 18.892], [-11.906, 4.825, 18.41], [-9.017, 1.486, 21.881], [-9.016, 3.155, 23.132], [-9.016, 3.156, 24.865], [-7.57, 2.321, 25.358], [-9.017, 3.154, 20.631], [-9.015, 3.154, 18.896], [-7.572, 2.318, 18.411], [-10.463, 3.99, 21.881], [-10.463, 5.66, 23.131], [-10.463, 5.66, 24.865], [-9.016, 4.826, 25.359], [-10.463, 5.66, 20.632], [-10.463, 5.658, 18.898], [-9.019, 4.824, 18.417], [-6.125, 1.485, 21.878], [-6.123, 3.155, 23.129], [-6.124, 3.155, 24.863], [-4.678, 2.32, 25.355], [-6.125, 3.154, 20.628], [-6.131, 3.152, 18.895], [-4.683, 2.317, 18.403], [-7.571, 3.99, 21.88], [-7.57, 5.659, 23.131], [-7.57, 5.66, 24.864], [-6.124, 4.825, 25.357], [-7.571, 5.659, 20.629], [-7.574, 5.66, 18.895], [-6.128, 4.82, 18.409], [-2.41, 3.333, 15.5], [-0.007, -0.01, 15.509], [-4.816, 1.691, 15.505], [-9.639, 3.338, 15.494], [-7.221, 0.006, 15.499], [-12.062, 1.664, 15.494], [-2.412, 0.83, 14.256], [-14.465, 2.496, 14.252], [-4.814, 4.19, 14.256], [-9.64, 0.833, 14.264], [-7.227, 2.508, 14.257], [-12.055, 4.171, 14.259], [-2.41, 3.339, 12.706], [-14.459, 0.0, 12.706], [-4.82, 1.67, 12.706], [-9.64, 3.339, 12.706], [-7.23, 0.0, 12.706], [-12.049, 1.67, 12.706], [-2.41, 0.835, 11.288], [-14.459, 2.504, 11.288], [-4.82, 4.174, 11.288], [-9.64, 0.835, 11.288], [-7.23, 2.504, 11.288], [-12.049, 4.174, 11.288], [-2.41, 3.339, 9.882], [-14.459, 0.0, 9.882], [-4.82, 1.67, 9.882], [-9.64, 3.339, 9.882], [-7.23, 0.0, 9.882], [-12.049, 1.67, 9.882], [-2.41, 0.835, 8.322], [-14.459, 2.504, 8.322], [-4.82, 4.174, 8.322], [-9.64, 0.835, 8.322], [-7.23, 2.504, 8.322], [-12.049, 4.174, 8.322], [-2.41, 3.339, 7.079], [-14.459, 0.0, 7.079], [-4.82, 1.67, 7.079], [-9.64, 3.339, 7.079], [-7.23, 0.0, 7.079], [-12.049, 1.67, 7.079]]}}], "run_times": ["starting structure from the learned potential PET-MAD, 2 runs (106 to 112 atoms): 95 to 97 s each on 16 vCPUs (AMD EPYC).", "r²SCAN+rVV10 relaxation in our DFT code, 2 runs (106 to 112 atoms): 414 to 701 s each on 60 vCPUs (AMD EPYC, Intel Xeon).", "r²SCAN+rVV10 single point in our DFT code, 2 runs (106 to 112 atoms): 183 to 263 s each on 60 vCPUs (AMD EPYC).", "r²SCAN+rVV10 single points on the whole and its two parts in our DFT code, 2 runs (106 to 112 atoms): 140 to 205 s each on 60 vCPUs (AMD EPYC)."]}